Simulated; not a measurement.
{"formula": "LiMnPaSe4", "space_group": "Imma", "property": "magnetic ground state among collinear orders", "method": {"name": "r²SCAN+rVV10", "program": "dft", "known_error": "On insulators without a U in our tests, it told rightly whether a magnet has a net moment or is an antiferromagnet in 124 of 135, missed measured ordered moments by 0.4 μB on average, and gave an order to 9 of 22 that really have none. Its competing phases and elements may have used any of our builds. Put on one zero, their energies agreed within 0.13 meV per atom in nine of ten, but about one magnetic run in fifty ended in another state."}, "notes": ["The moments are spins alone, and a site's is that within a sphere whose radius is about 0.4 of its atom's shortest bond.", "The values with spin–orbit coupling rest on a further run, with no atom moved and the spins started along c. All the others leave it out.", "Few compounds of Pa have been made, so a missing competing phase is likelier than usual.", "Without a U, the gap in r²SCAN+rVV10 of a compound with moments on an open d shell can be several times too narrow.", "With spin–orbit coupling a gap in r²SCAN+rVV10 is usually too narrow, so it needn't be nearer the real one than the gap without."], "caution": "Some of these results are doubtful; see the notes after them.", "values": {"magnetic_order": "antiferromagnetic", "kind_of_order_is_decided_in_this_method": true, "net_moment_μB_per_formula_unit": 0.0, "site_moments_μB": {"Mn": [4.33, -4.33]}, "with_spin_orbit": {"sizes_of_spin_moments_μB": {"Mn": 4.33}}, "without_it_on_the_same_k_points": {"sizes_of_spin_moments_μB": {"Mn": 4.33}}, "list_of_orders": [{"order": "the ground state's order (spins opposed in all of the Mn–Mn pairs at 3.92 Å and none at 6.76 Å)", "energy_meV_per_magnetic_atom": -11.1}, {"order": "spins opposed in none of the Mn–Mn pairs at 3.92 Å and all at 6.76 Å", "energy_meV_per_magnetic_atom": -10.4}, {"order": "spins opposed in half of the Mn–Mn pairs at 3.92 Å and half at 6.76 Å", "energy_meV_per_magnetic_atom": -6.5}, {"order": "spins opposed in all of the Mn–Mn pairs at 3.92 Å and half at 6.76 Å", "energy_meV_per_magnetic_atom": -6.2}, {"order": "parallel spins", "energy_meV_per_magnetic_atom": 0}]}, "structure": {"cell": {"a": 7.843, "b": 8.477, "c": 10.506}, "sites": [["Li", "4e", 0, 0.25, 0.6604], ["Mn", "4c", 0.25, 0.25, 0.25], ["Pa", "4a", 0, 0, 0], ["Se", "8h", 0, 0.0345, 0.2575], ["Se", "8i", 0.2349, 0.25, 0.9891]], "relaxed_in": "r²SCAN+rVV10", "starting_structure": "a calculated one from the Alexandria database"}, "ground_state": {"method": "r²SCAN+rVV10", "program": "dft", "energy_above_hull_meV_per_atom": 28}, "notes_on_the_results": {"notes": ["By their coarse meshes of k-points, the list's energies can be several meV off.", "Spins are opposed in all of the Mn–Mn pairs at 3.92 Å. The spins form alternating (100) layers, 3.9 Å apart.", "This is the lowest state found from seven collinear starts. The list's distances and energies, per Mn, are from rougher runs with fewer k-points, on the structure relaxed from parallel spins. With the two compared states relaxed and with the full k-points, this state lies 11.7 meV per Mn below parallel spins. The list leaves out further states, from −5.3 up.", "The ground state's band edges weren't searched for again with spin–orbit coupling, so its gap with that may be too wide."]}}